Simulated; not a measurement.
{"film": "hydrogenated amorphous silicon carbonitride (SiCN:H) with 39% H", "gas": "HF", "method": "Plane-wave PAW DFT in VASP 6.6.1, at Γ, in fixed periodic cells with one neutral molecule or atom of the gas. The learned potential PET-MAD-S 1.6, with D3, proposed the sites and paths, and chose the optimiser's steps. Any structure here was then relaxed on r²SCAN+rVV10's own forces, with a cutoff of 400 eV and VASP's standard PAW datasets for most non-metals. Those settings also gave the vibrations, and leave multiple bonds such as N₂'s about 1% too long. Energies are single points at those structures, with more accurate datasets and a cutoff of 600 eV, in r²SCAN+rVV10, rev-vdW-DF2, PBE0-D3(BJ) and r²SCAN. The last lacks long-range dispersion, and any of them may prefer another site or path than the first's. Spin is assumed to be absent. Energies have no zero-point or thermal term, unless they say so.", "cells": "The film is modelled by 5 periodic cells, with no surface, which were chosen from 12 for a low energy and a wide gap. Each was built from chosen groups, with no dangling bond, by Wooten, Winer and Weaire's bond switching on our own rough springs, at a chosen 1.9 g/cm³, so its chemistry is assumed, and a deposited film has more defects. The learned potential PET-MAD-S 1.6 then relaxed each, with or without a brief anneal, and kept whichever of 50 or more local disturbances lowered it, and r²SCAN+rVV10 relaxed it to zero stress. This case tried 5 of them, with their atoms relaxed again in VASP.", "check_against_measurements": "This case has no verdict of its own. r²SCAN+rVV10's medians, with zero-point energy, were compared with measurements by marks that were set beforehand. Plain, melt-quenched amorphous SiO₂ passes, against silica glass. For He, Ne, H₂, O₂, Ar and N₂ the barriers to diffusion are off by 0.11 eV (14%) on average, and the permeabilities, at 200 to 1,000 °C, by a factor of 5. With Kr too, the permeabilities' activation energies are off by 0.16 eV (19%). Ar's barriers are too high, and O₂'s and N₂'s too low. SiO₂ of ordinary density that was built by bond switching is too open: its permeabilities are about 30 times too high, and their activation energies just miss their mark of 25%. A looser set of four barriers to diffusion, whose real films may differ from these cells, is off by 44%, and misses its mark of 35%. He's in amorphous ZrSiO₄ is within 1%, and water's is too low by under 10% in SiO₂ and by about a quarter in porous SiCOH, but H₂'s in hydrogenated carbon is six times too high. Against membranes that probably have pores or defects, with no mark, the activation energies of He and H₂ in SiC:H are six to eight times too high, and in the most methylated SiCOH, He's is about 20% too high and CO₂'s a third of the measured one. So a deposited film may pass a gas far more easily than these cells do.", "known_errors": "These are of the barrier to permeation in r²SCAN+rVV10, with percentages of the values' mean size. A case's cells scatter by 0.42 eV (37%) on average, as a standard deviation, so a median of five is itself rough. In cells of 22 films, nearly all of light elements, eight k-points or single points in a second code (our DFT code) each moved it by under 0.01 eV (under 1%) on average. Relaxing at the final settings moved it by 0.02 eV (1%), mostly through one cell that fell by a fifth. In the learned potential, eight copies of the cell with one molecule lowered it by 0.04 eV (3%) on average, and by up to 0.12 eV, in the 20 that converged. A harder search from another seed gave the same value, to 0.03 eV, in 24 of 28 cells, a lower one in two, a higher one in one, and no path in one. ", "film_alone": {"atoms_in_a_cell": {"Si": 36, "N": 22, "C": 28, "H": 54}, "density_g_per_cm3": 1.9, "median_gap_at_Γ_eV": {"r²SCAN+rVV10": 3.89, "rev-vdW-DF2": 3.31, "PBE0-D3(BJ)": 5.46, "r²SCAN": 3.99}}, "definitions": "A cell's path is the lowest that was found on which the gas can go on without end, in any one direction, through the periodic film. A window is a narrow place between two voids, and a top is a maximum of the energy along a path. The barrier to permeation is the highest top's energy minus the free gas's, and is negative where the whole path lies below that. The barrier to diffusion is that top's energy minus the cell's lowest site's, for a gas that has come to equilibrium among the sites. The gas has to stay whole, with no new covalent bond, though it may bind to a metal's ion, and H₂O, NH₃, HF and H₂ to any cation. Nothing here includes pinholes, cracks, grain boundaries, pores wider than a cell or transport after a reaction, any of which can carry far more in a real film. The potential searched the windows, dropping any hop in which the gas reacts, and it alone shows that a path joins up. DFT converged those of its tops that could be the highest, and their rivals, and then relaxed to both sides of the highest. A ring is a loop of the film's bonds at that top. The gas is followed in straight lines from the top to the minima on both sides, and may cross the smallest ring well before or after the top, which counts only if that ring is still whole. A larger ring is also named if one was found around the gas at the top. A top's lowest vibration is taken for the one along the path, and is left out. The gas's vibrations are harmonic, with the film held. One whose force constant is negative or under 0.05 eV/Å² is listed as soft, and is raised to that wherever it's used. The film's strain energy is that of its atoms as they stand, with the gas taken away, minus the relaxed film's. Two of the film's atoms count as bonded up to 0.33 Å beyond their covalent radii's sum, but not a metal to a metal, Si or Ge, nor two cations that only share an edge. A bond is listed as broken or made only if their distance also changes by more than 0.5 Å.", "cells_with_a_value": 5, "doubts": ["Some of these results are doubtful; see the notes after them."], "median_barrier_to_permeation_eV": {"r²SCAN+rVV10": -0.19, "rev-vdW-DF2": -0.1, "PBE0-D3(BJ)": -0.1, "r²SCAN": -0.04}, "methods_with_dispersion_agree_on_that": {"on_the_sign": true, "spread_eV": 0.09, "as_a_percent_of_r²SCAN+rVV10's": 47}, "median_barrier_to_diffusion_eV": {"r²SCAN+rVV10": 0.61, "rev-vdW-DF2": 0.63, "PBE0-D3(BJ)": 0.63, "r²SCAN": 0.62}, "r²SCAN+rVV10's_medians_with_the_gas's_zero-point_energy_eV": {"permeation": -0.16, "diffusion": 0.59}, "rough_permeability": {"about": "By transition-state theory at each cell's highest top alone: (kT/h) × (q_top/q_gas) × exp(−E/kT) × L²/(3V) ÷ RT. E is the barrier to permeation with no zero-point energy, L the path's repeat and V the cell's volume. q_top is the partition function of the gas's vibrations there, less the lowest, and q_gas the free ideal gas's in a unit volume, both from the bottoms of their wells. Every method takes r²SCAN+rVV10's vibrations. For a dilute gas, the flux through a film is this times the difference in pressure, divided by the thickness. It leaves out other paths and tops, tunnelling, the film's own motion and any change in the film on heating. It's therefore uncertain by a power of ten at best, and by many where the barrier is high, the film is cold or the cells differ. At 25 °C the median cell's lowest site would be half full at about 1e-1 Pa, above which the gas isn't dilute and this may not hold.", "median_log10_of_mol_per_m_s_Pa": {"25 °C": {"r²SCAN+rVV10": -11.4, "rev-vdW-DF2": -12.8, "PBE0-D3(BJ)": -12.7, "r²SCAN": -13.8}, "200 °C": {"r²SCAN+rVV10": -12.3, "rev-vdW-DF2": -13.3, "PBE0-D3(BJ)": -13.1, "r²SCAN": -13.7}, "400 °C": {"r²SCAN+rVV10": -12.8, "rev-vdW-DF2": -13.4, "PBE0-D3(BJ)": -13.3, "r²SCAN": -13.7}}, "r²SCAN+rVV10's_in_each_cell": {"25 °C": [-11.4, -15.4, -11.2, -9.5, -23.4], "200 °C": [-12.3, -15.1, -12.1, -11.0, -20.3], "400 °C": [-12.8, -14.9, -12.5, -11.6, -18.7]}}, "by_cell": {"cell 1": {"search": "The potential tried 73 windows and relaxed 70 hops among 56 sites, in 42,087 force calls. The path repeats after 11.6 Å. DFT was run at 5 of its 9 tops, and at 11 of rival paths.", "highest_top": {"energy_above_the_free_gas_eV": {"r²SCAN+rVV10": -0.2, "rev-vdW-DF2": -0.11, "PBE0-D3(BJ)": -0.13, "r²SCAN": -0.08}, "r²SCAN+rVV10": {"zero-point_energy_above_the_free_gas's_eV": 0.04, "gas's_wavenumbers_per_cm": [80, 160, 220, 490, 3810], "gas's_bonds_Å": [0.942], "nearest_contacts_Å": "H···H 1.86, F···H 2.20, H···H 2.27, F···H 2.45, H···H 2.51, F···H 2.51", "gas's_Bader_charge": -0.04, "from_its_centre_to_the_untouched_film's_nearest_atom_Å": 2.02, "film's_largest_move_Å": "H 0.27", "film's_strain_energy_eV": 0.06, "film's_bonds_changed": "none", "gas's_atoms_from_its_centre_Å": "F 0.00 0.01 0.04; H -0.08 -0.28 -0.85", "film's_atoms_within_4_Å_of_that_centre": "H -1.17 1.84 -0.32; H 1.42 -1.85 0.77; H -2.10 -0.85 1.11; H 2.26 -1.14 -0.60; H -0.84 0.06 -2.51; H -1.04 -2.28 -1.34; C 2.33 -1.91 0.17; C -1.83 2.15 -1.14; N -2.43 -1.79 0.87; Si -2.22 0.63 -2.24; Si -2.43 -2.18 -0.81; H 2.84 1.96 0.67; H 1.89 3.01 -0.41; N -3.15 -0.80 -1.67; H 3.18 -1.67 0.81; H 3.10 1.90 -1.08; H -2.77 2.50 -0.69; H 0.93 -3.09 -2.10; C 2.88 2.57 -0.24; H 0.42 2.31 -3.18"}}, "barrier_to_diffusion_eV": {"r²SCAN+rVV10": 0.54, "rev-vdW-DF2": 0.56, "PBE0-D3(BJ)": 0.5, "r²SCAN": 0.51}, "the_step_across_that_top_in_r²SCAN+rVV10": {"gas's_move_Å": 3.1, "film's_largest_move_Å": 0.4, "smallest_ring_found_that_the_gas_passes_through": "Si₁₂C₇N₅", "top_above_the_minima_on_its_two_sides,_at_the_relaxations'_settings_eV": [0.23, 0.06]}}, "cell 2": {"search": "The potential tried 72 windows and relaxed 35 hops among 51 sites, in 28,006 force calls. The path repeats after 11.3 Å. DFT was run at 1 of its 6 tops, and at 4 of rival paths.", "highest_top": {"energy_above_the_free_gas_eV": {"r²SCAN+rVV10": 0.0, "rev-vdW-DF2": 0.12, "PBE0-D3(BJ)": 0.06, "r²SCAN": 0.12}, "r²SCAN+rVV10": {"it_is": "a converged saddle", "zero-point_energy_above_the_free_gas's_eV": 0.05, "gas's_wavenumbers_per_cm": [150, 240, 380, 400, 3790], "gas's_bonds_Å": [0.941], "nearest_contacts_Å": "H···H 1.58, H···H 1.71, H···C 1.95, F···H 2.10, F···H 2.19, F···H 2.49", "gas's_Bader_charge": -0.05, "from_its_centre_to_the_untouched_film's_nearest_atom_Å": 2.0, "film's_largest_move_Å": "H 0.51", "film's_strain_energy_eV": 0.13, "film's_bonds_changed": "none", "gas's_atoms_from_its_centre_Å": "F -0.02 -0.03 0.03; H 0.31 0.61 -0.57", "film's_atoms_within_4_Å_of_that_centre": "H 0.49 -1.26 1.66; H -1.53 -1.60 0.22; H 0.38 0.59 -2.28; H 0.78 2.00 -1.17; H 0.21 1.90 1.58; H -0.32 -2.55 -0.57; H 1.55 0.84 1.99; C 0.55 1.67 -2.19; C -1.41 -2.45 -0.45; C 1.27 1.89 1.86; C 0.15 -1.70 2.60; H 1.83 2.29 1.02; H -0.90 -1.43 2.73; H -1.18 -1.27 -2.92; H -2.13 1.85 -2.10; Si -2.18 -1.94 -2.04; H 1.43 1.88 -2.80; H 0.71 -1.23 3.42; H -3.21 -0.93 -1.68; H 2.06 -3.17 0.10; H 2.90 -1.14 2.23; Si -1.02 2.46 -2.87; H 0.47 3.91 0.06"}}, "barrier_to_diffusion_eV": {"r²SCAN+rVV10": 0.79, "rev-vdW-DF2": 0.86, "PBE0-D3(BJ)": 0.73, "r²SCAN": 0.75}, "the_step_across_that_top_in_r²SCAN+rVV10": {"gas's_move_Å": 4.2, "film's_largest_move_Å": 0.4, "smallest_ring_found_that_the_gas_passes_through": "Si₁₃C₁₀N₃", "top_above_the_minima_on_its_two_sides,_at_the_relaxations'_settings_eV": [0.34, 0.76]}}, "cell 3": {"search": "The potential tried 71 windows and relaxed 28 hops among 42 sites, in 19,890 force calls. The path repeats after 11.1 Å. DFT was run at 3 of its 5 tops, and at 0 of rival paths.", "highest_top": {"energy_above_the_free_gas_eV": {"r²SCAN+rVV10": -0.19, "rev-vdW-DF2": -0.1, "PBE0-D3(BJ)": -0.1, "r²SCAN": -0.04}, "r²SCAN+rVV10": {"it_is": "a converged saddle", "zero-point_energy_above_the_free_gas's_eV": 0.03, "gas's_wavenumbers_per_cm": [80, 120, 160, 310, 3940], "gas's_bonds_Å": [0.937], "nearest_contacts_Å": "H···H 1.88, F···H 2.13, F···H 2.16, F···H 2.55, H···C 2.60, F···H 2.70", "gas's_Bader_charge": -0.02, "from_its_centre_to_the_untouched_film's_nearest_atom_Å": 1.91, "film's_largest_move_Å": "H 0.37", "film's_strain_energy_eV": 0.06, "film's_bonds_changed": "none", "gas's_atoms_from_its_centre_Å": "F 0.03 -0.02 0.03; H -0.50 0.34 -0.65", "film's_atoms_within_4_Å_of_that_centre": "H -0.11 1.75 1.22; H 1.65 -0.71 -1.22; H -0.34 -2.54 0.04; H -2.25 0.17 -1.31; H 1.54 0.59 2.19; H 2.45 1.23 0.77; H -0.94 -2.32 -1.61; H -1.25 0.54 2.69; H 1.93 -2.08 1.06; C 0.00 2.84 1.20; C -3.07 -0.09 -0.62; C -0.32 -2.96 -0.97; C 2.21 -1.42 -1.83; H -3.10 -1.18 -0.53; Si -3.18 0.82 1.02; N 1.05 2.91 -1.69; Si 1.42 3.24 0.02; C 2.90 2.22 0.62; C -2.32 0.77 2.79; H 2.17 -1.05 -2.87; Si 1.40 -3.11 -1.66; H 0.47 3.09 2.17"}}, "barrier_to_diffusion_eV": {"r²SCAN+rVV10": 0.61, "rev-vdW-DF2": 0.63, "PBE0-D3(BJ)": 0.63, "r²SCAN": 0.62}, "the_step_across_that_top_in_r²SCAN+rVV10": {"gas's_move_Å": 1.8, "film's_largest_move_Å": 0.4, "smallest_ring_found_that_the_gas_passes_through": "Si₁₂C₁₀N₂", "top_above_the_minima_on_its_two_sides,_at_the_relaxations'_settings_eV": [0.1, 0.44]}}, "cell 4": {"search": "The potential tried 74 windows and relaxed 72 hops among 48 sites, in 40,403 force calls. The path repeats after 11.6 Å. DFT was run at 10 of its 13 tops, and at 0 of rival paths. It found a dip beside the highest, and so searched on beyond that.", "highest_top": {"energy_above_the_free_gas_eV": {"r²SCAN+rVV10": -0.28, "rev-vdW-DF2": -0.22, "PBE0-D3(BJ)": -0.21, "r²SCAN": -0.16}, "r²SCAN+rVV10": {"it_is": "the highest of a few structures that were relaxed across the path, as no saddle converged near the proposed one", "zero-point_energy_above_the_free_gas's_eV": 0.03, "gas's_wavenumbers_per_cm": [70, 110, 170, 280, 3950], "gas's_bonds_Å": [0.936], "nearest_contacts_Å": "H···H 1.96, H···H 1.99, H···C 2.26, F···H 2.44, H···H 2.60, H···H 2.61", "gas's_Bader_charge": -0.03, "from_its_centre_to_the_untouched_film's_nearest_atom_Å": 2.38, "film's_largest_move_Å": "H 0.19", "film's_strain_energy_eV": 0.02, "film's_bonds_changed": "none", "gas's_atoms_from_its_centre_Å": "F -0.01 -0.04 -0.01; H 0.10 0.84 0.26", "film's_atoms_within_4_Å_of_that_centre": "H 0.03 -2.04 1.39; H 0.28 2.61 -0.57; H 1.99 -0.33 -1.81; H -1.75 1.19 -1.70; H -2.25 0.99 1.37; H 0.70 2.51 1.17; H 1.59 0.63 2.38; H 2.68 1.43 0.07; C 0.17 3.10 0.40; H -2.41 -0.87 1.99; H -1.59 -1.86 -2.14; C -2.70 1.90 0.98; C 0.52 -2.99 1.63; H 1.29 0.18 -3.31; C 2.23 0.12 -2.78; H 0.93 -3.39 0.69; C 3.55 0.95 0.53; C -2.64 1.78 -1.97; Si 3.03 0.24 2.25; H 3.79 0.09 -0.09; H 2.62 1.13 -2.60; Si -1.61 3.40 0.87; H 3.21 -1.91 1.10"}}, "barrier_to_diffusion_eV": {"r²SCAN+rVV10": 0.54, "rev-vdW-DF2": 0.51, "PBE0-D3(BJ)": 0.49, "r²SCAN": 0.51}, "the_step_across_that_top_in_r²SCAN+rVV10": {"gas's_move_Å": 0.8, "film's_largest_move_Å": 0.3, "top_above_the_minima_on_its_two_sides,_at_the_relaxations'_settings_eV": [0.0, 0.08]}}, "cell 5": {"search": "The potential tried 74 windows and relaxed 51 hops among 53 sites, in 36,212 force calls. The path repeats after 11.6 Å. DFT was run at 1 of its 5 tops, and at 8 of rival paths.", "highest_top": {"energy_above_the_free_gas_eV": {"r²SCAN+rVV10": 0.45, "rev-vdW-DF2": 0.58, "PBE0-D3(BJ)": 0.57, "r²SCAN": 0.61}, "r²SCAN+rVV10": {"it_is": "a structure that was relaxed across the path, where the energy was still rising", "zero-point_energy_above_the_free_gas's_eV": 0.07, "gas's_wavenumbers_per_cm": [160, 240, 570, 720, 3530], "gas's_bonds_Å": [0.952], "nearest_contacts_Å": "H···N 1.97, H···H 2.11, F···H 2.16, F···H 2.26, H···H 2.36, F···H 2.37", "gas's_Bader_charge": -0.07, "from_its_centre_to_the_untouched_film's_nearest_atom_Å": 1.35, "film's_largest_move_Å": "H 1.74", "film's_strain_energy_eV": 0.58, "film's_bonds_changed": "none", "gas's_atoms_from_its_centre_Å": "F -0.02 0.02 0.04; H 0.34 -0.42 -0.73", "film's_atoms_within_4_Å_of_that_centre": "H -1.54 0.63 1.44; H 2.00 0.76 0.73; H -1.55 -0.25 -1.66; H 0.19 -1.35 1.96; H 1.20 1.71 -1.30; H -1.01 1.40 -1.89; H -2.19 -1.48 0.06; N 1.20 -2.13 -1.19; C -1.90 0.77 -1.79; Si -0.05 -2.73 0.01; C 2.71 -0.06 0.73; N 0.43 -2.27 1.62; C -2.02 1.59 1.22; Si 2.69 -1.13 -0.80; H 2.58 -0.64 1.64; C -1.91 -2.49 -0.28; H 1.53 2.42 1.58; Si -2.91 1.52 -0.42; N 2.92 -0.02 -2.16; Si 2.25 1.64 -2.34; Si -1.01 3.04 1.82; H -2.45 0.82 -2.74; H -1.40 -2.01 -2.92; H 3.73 0.36 0.74; H -2.85 1.64 1.95; C 0.88 3.15 2.08"}}, "barrier_to_diffusion_eV": {"r²SCAN+rVV10": 1.31, "rev-vdW-DF2": 1.41, "PBE0-D3(BJ)": 1.34, "r²SCAN": 1.34}}}, "notes_on_the_results": {"doubts": ["The gas broke up or bonded to the film in 57 of the learned potential's 1050 relaxations to a site. Those runs are left out. Many starts force it into tight places, so that share isn't a likelihood. Such a reaction could hold it more tightly, or carry it through in another form. A path also has to go round any hop in which it reacts, which can make the barrier far higher.", "The search in cell 1 stopped at its limit, so a lower path is more likely to have been missed there.", "In r²SCAN+rVV10 the gas stops in a dip beside cell 4's highest top, and the top beyond that dip wasn't found, so the value is only a lower bound for that path.", "The relaxations from the two sides of cell 5's highest top ended in about the same place, so DFT hasn't shown what it joins.", "At cell 5's highest top, no saddle was accepted, and the energy was still rising along the proposed direction, so that value could be too low or too high.", "The search in cell 5 stopped at its limit, so a lower path is more likely to have been missed there."]}, "run_times": ["r²SCAN+rVV10 relaxation and vibrations of the free gas, in VASP (2 atoms): 341 s on 16 vCPUs (Intel Xeon).", "single points in r²SCAN+rVV10, then rev-vdW-DF2, then r²SCAN, then PBE0-D3(BJ), in VASP, 16 runs (2 to 142 atoms): 238 to 1,350 s each on 16 vCPUs (AMD EPYC, Intel Xeon).", "r²SCAN+rVV10 relaxation of the film alone, in VASP, 7 runs (140 atoms): 214 to 388 s each on 16 vCPUs (AMD EPYC, Intel Xeon).", "the search for sites and paths with the learned potential PET-MAD-S 1.6, 5 runs (142 atoms): 6,263 to 10,456 s each on 16 vCPUs (AMD EPYC).", "r²SCAN+rVV10 relaxation of the gas at a site, in VASP, 20 runs (142 atoms): 139 to 462 s each on 16 vCPUs (AMD EPYC, Intel Xeon).", "r²SCAN+rVV10 search for the saddle at a top, in VASP, 44 runs (142 atoms): 344 to 3,846 s each on 16 vCPUs (AMD EPYC, Intel Xeon).", "r²SCAN+rVV10 relaxations from both sides of the highest top, in VASP, 5 runs (142 atoms): 778 to 1,648 s each on 16 vCPUs (AMD EPYC, Intel Xeon).", "single points in r²SCAN+rVV10, in VASP, 10 runs (140 atoms): 169 to 331 s each on 16 vCPUs (AMD EPYC, Intel Xeon).", "r²SCAN+rVV10 vibrations of the gas in the held film, in VASP, 10 runs (142 atoms): 516 to 941 s each on 16 vCPUs (AMD EPYC, Intel Xeon)."]}